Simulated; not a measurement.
{"formula": "KLiMn2Si4O12", "space_group": "C2/m", "property": "altermagnetism and spin splitting", "method": {"name": "r²SCAN+U (U = 1.7 eV on Mn)", "program": "dft", "known_error": "Its classing of a given order agreed with a second analysis for all 137 antiferromagnets in our tests, so it is as sure as the calculated order and structure."}, "notes": ["The remaining notes are on the crystal's structure and ground state.", "In our tests on oxides, the gap in r²SCAN with a U missed measured ones by 0.5 eV on average, and was about as often too wide as too narrow.", "r²SCAN+U can choose the wrong magnetic order, or give one to a crystal that really has none."], "values": {"is_altermagnet": false, "largest_spin_moment_within_a_sphere_μB": 3.26}, "structure": {"cell": {"a": 5.296, "b": 8.93, "c": 10.081, "beta": 97.83}, "sites": [["K", "2a", 0, 0, 0], ["Li", "2d", 0, 0.5, 0.5], ["Mn", "4h", 0, 0.1528, 0.5], ["Si", "8j", 0.0621, 0.3296, 0.2268], ["O", "4i", 0.1098, 0, 0.3969], ["O", "4i", 0.4528, 0, 0.8318], ["O", "8j", 0.106, 0.3212, 0.386], ["O", "8j", 0.2043, 0.2495, 0.8395]], "relaxed_in": "r²SCAN+U (U = 1.7 eV on Mn)", "starting_structure": "a measured one from the Crystallography Open Database"}, "ground_state": {"method": "r²SCAN+U", "program": "dft", "energy_above_hull_meV_per_atom": 0, "magnetic_order": "antiferromagnetic"}, "notes_on_the_results": {"notes": ["In the calculated order, spins are opposed in all of the Mn–Mn pairs at 2.73 Å and in all at 3.17 Å. The real crystal's pattern can be another.", "It isn't an altermagnet, since an inversion takes one spin's atoms to the other's, which makes the two spins' bands the same at every k-point. None of the orders that were searched is one."]}}